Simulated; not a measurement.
{"formula": "Nd3NbO7", "space_group": "Cmcm", "property": "refractive index and optical absorption", "method": {"name": "r²SCAN by independent particles, moved to HSE06's gap, without excitons, local fields, phonons or spin–orbit coupling", "program": "our DFT code"}, "notes": ["The 4f electrons of Nd are held in the core, so every transition from or to them is missing, and the real crystal can absorb light below these onsets.", "The onsets share the error of HSE06's gap. In our tests on 35 oxides of early transition metals to which it gave over 4 eV, HSE06's gap was always wider than the measured one, mostly an edge of absorption, by 1.0 eV on average.", "Coordinates of k are in the reciprocal axes of the conventional cell.", "The remaining notes are on the crystal's structure and ground state.", "A real form can lie above another if it is made at high pressure or temperature. DFT can also misrank two forms, as r²SCAN puts rutile above anatase, and hcp Co above bcc.", "Nd is calculated as trivalent, with its 4f electrons held in the core, so their moment and levels are left out. Its PAW file is pslibrary's, regenerated with an added f projector that was set by agreement with VASP.", "The gap in r²SCAN is usually too narrow, but the 4f levels that are left out, above all Pr's and Tb's, can really lie inside a wide gap, and make the real one narrower still."], "caution": "The crystal's structure or ground state is in some doubt; see the notes after the results.", "structure": {"cell": {"a": 10.975, "b": 7.483, "c": 7.674}, "sites": [["Nd", "4a", 0, 0, 0], ["Nd", "8g", 0.2251, 0.2988, 0.25], ["Nb", "4b", 0, 0.5, 0], ["O", "4c", 0, 0.4283, 0.25], ["O", "8g", 0.1309, 0.0242, 0.25], ["O", "16h", 0.1261, 0.3132, 0.536]], "relaxed_in": "r²SCAN", "starting_structure": "a calculated one from the Materials Project"}, "values": {"refractive_index_at_long_wavelengths": 2.1, "electronic_permittivity": 4.39, "refractive_index_at_589_nm": 2.15, "refractive_index_at_589_nm_by_polarisation": {"along a": 2.16, "along b": 2.15, "along c": 2.12}, "birefringence_at_long_wavelengths": 0.032, "birefringence_at_589_nm": 0.037, "abbe_number": 30, "onset_of_direct_absorption_at_1_per_μm_eV": 4.64, "onset_above_band_gap_eV": 0.36, "onset_of_direct_absorption_at_10_per_μm_eV": 4.97, "direct_absorption_at_589_nm_per_μm": 0, "efficiency_of_an_ideal_solar_cell_0.5_μm_thick_by_direct_absorption_percent": 0.0}, "ground_state": {"method": "r²SCAN", "program": "our DFT code", "energy_above_hull_meV_per_atom": 10, "magnetic_order_without_4f_moments": "none"}, "notes_on_the_results": {"notes": ["Every transition is moved up by 0.99 eV, which makes the least direct gap 4.32 eV, as in HSE06. The band gap in HSE06 is 4.28 eV, and without phonons nothing is absorbed between the two.", "The transition across r²SCAN's least direct gap, at the zone-boundary point k = (1, 0, 0), is forbidden or nearly so: its Kane energy 2|p|²/m is under 0.01 eV. The first transition at that point whose mean Kane energy is 1 eV or more lies 1.47 eV higher.", "Direct absorption that is under 1 per μm, but can still matter in a thick piece, begins at the least direct gap of 4.32 eV.", "Some polarisation reaches 1 per μm at 4.56 eV, and at 4.77 eV all of them do, a spread of 0.21 eV. By axis, it is first reached at 4.77 eV along a, 4.62 eV along b and 4.56 eV along c. In between, the strongest absorption falls back to 1.3 per μm, at 4.63 eV.", "Up to 11 eV, the mean ε₂, smoothed by 0.1 eV, has peaks of 4.4 at 6.2 eV, 4.2 at 7.5 eV and 7.2 at 10.3 eV.", "The remaining notes are on the crystal's structure and ground state.", "The crystal lies 10 meV per atom above another structure of this formula, one from the Materials Project in space group Pnma."], "on_the_method": {"known_error": "We have no test with 4f electrons held in the core, and in our tests on 54 other crystals with direct gaps over 1.2 eV, it missed the refractive index measured below the gap by 3% on average."}}, "run_times": {"this_property": ["Our DFT code, HSE06 single point with band energies (22 atoms, 3×3×3 k-mesh, bands at 6 k-points): 2.9 min on 16 vCPUs (AMD EPYC).", "Our DFT code, r²SCAN single point with independent-particle optics, 2 runs (22 atoms, 60 k-points): 45 s (1 k-point for the optics, 75 empty bands) and 14 min (107 empty bands, k·p interpolation between the k-points) on 4 vCPUs (AMD EPYC).", "Together these used 1.8 vCPU-hours."]}}